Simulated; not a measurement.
{"formula": "Er2Cr2C3", "space_group": "C2/m", "property": "magnetic ground state among collinear orders", "method": {"name": "r²SCAN", "program": "our DFT code", "known_error": "On metals of V to Ni other than oxides and halides in our tests, it told rightly whether a magnet has a net moment or is an antiferromagnet in 82 of 96, made strong magnets' net moments 14% too large on average, and gave moments to 13 of 22 that have no magnetic order. Its competing phases and elements may have used one too. Put on one zero, their energies agreed within 0.13 meV per atom in nine of ten, but about one magnetic run in fifty ended in another state."}, "notes": ["The moments are spins alone, and a site's is that within a sphere whose radius is about 0.4 of its atom's shortest bond.", "A label such as C1 counts that element's sites, in the structure's order.", "Er is calculated as trivalent, with its 4f electrons held in the core, so their moment and levels are left out. Its PAW file is pslibrary's, regenerated with an added f projector that was set by agreement with VASP.", "r²SCAN can give a metal moments that are too large, or that the real one lacks, and can choose the wrong order."], "caution": "Some of these results are doubtful; see the notes after them.", "structure": {"cell": {"a": 10.386, "b": 3.353, "c": 5.48, "beta": 106.03}, "sites": [["Er", "4i", 0.393, 0, 0.6834], ["Cr", "4i", 0.1555, 0, 0.8871], ["C", "2a", 0, 0, 0], ["C", "4i", 0.2845, 0, 0.232]], "relaxed_in": "r²SCAN", "starting_structure": "a calculated one from the Materials Project"}, "values": {"magnetic_order_without_4f_moments": "antiferromagnetic", "kind_of_order_is_decided_in_this_method": true, "net_moment_without_4f_moments_μB_per_formula_unit": 0.0, "site_moments_without_4f_moments_μB": {"Cr": [0.75, -0.75], "C1": [0.09, -0.09], "C2": [0.04, -0.04]}, "list_of_orders": [{"order": "the ground state's order (spins opposed in all of the Cr–Cr pairs at 2.62 Å, none at 4.57 Å and all at 5.40 Å)", "energy_meV_per_magnetic_atom": -4.0}, {"order": "spins opposed in all of the Cr–Cr pairs at 2.62 Å, all at 4.57 Å and all at 5.40 Å", "energy_meV_per_magnetic_atom": -3.7}, {"order": "parallel spins", "energy_meV_per_magnetic_atom": 0}, {"order": "spins opposed in none of the Cr–Cr pairs at 2.62 Å, all at 4.57 Å and none at 5.40 Å (0.5 μB on Cr)", "energy_meV_per_magnetic_atom": 10.3}]}, "measured": ["The measured magnetic order of its Er atoms is antiferromagnetic, in two coexisting commensurate patterns, at 1.7 K, by neutron diffraction, on a powder (Reehuis et al., Journal of Magnetism and Magnetic Materials, 2002). The calculation holds the 4f electrons of Er in the core, and so leaves out their moments.", "The measured ordered moment of its Er atoms is 8.12 μB, combined from two coexisting magnetic phases, at 1.7 K, by neutron diffraction, on a powder (Reehuis et al., Journal of Magnetism and Magnetic Materials, 2002). The calculation holds the 4f electrons of Er in the core, and so leaves out their moments.", "A real order can be non-collinear, or repeat over a longer distance than any of the few arrangements that are calculated.", "An ordered moment that is measured by neutrons includes the orbital part, and in an antiferromagnet is lowered by zero-point fluctuations of the spins, while a calculated one is the spin within a sphere."], "ground_state": {"method": "r²SCAN", "program": "our DFT code", "energy_above_hull_meV_per_atom": 0}, "notes_on_the_results": {"notes": ["By their coarse meshes of k-points, the list's energies can be several meV off.", "Spins are opposed in all of the Cr–Cr pairs at 2.62 Å and in none at 3.35 Å. The spins form alternating (101) layers, 2.1 Å apart.", "This is the lowest state found from 19 collinear starts. The list's distances and energies, per Cr, are from rougher runs with fewer k-points, on the structure relaxed from parallel spins. With the two compared states relaxed and with the full k-points, this state lies 6.6 meV per Cr below parallel spins. The list leaves out further states, from +16.0 up."]}}